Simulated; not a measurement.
{"formula": "Pt3Si", "space_group": "P4/mbm", "property": "optical response and colour of a metal", "method": {"name": "r²SCAN", "program": "dft", "known_error": "In our tests on 21 metals, its reflectance near 633 nm missed the measured one by 4 percentage points in the median, but by 19 to 28 in copper, TiN and AuAl₂, and in an earlier test by 38 in VN."}, "notes": ["The spectrum is that of independent particles, without local fields or spin–orbit coupling. The free electrons' damping isn't calculated, but taken as 0.1 eV. The transitions between bands are smeared by 0.1 eV, and their lifetimes, which would smooth peaks and dips, are left out.", "A reflectance is a flat surface's at normal incidence, and the colour is that of its mirror reflection in daylight. They and ε are means over polarisations. The film is free-standing and has that mean ε, and the sunlight is AM1.5G. The sphere is far smaller than the wavelength, and a value for a range is a mean over photon energy.", "The lowest plasmon is taken as the first energy at which ε₁ rises through zero with an ε₂ under 2, or under 5 if that zero is sharp. The strongest peak of energy loss can lie far higher. Over 8 eV ε₁ often grazes zero, so the plasmon can be many eV wide, and another zero could have counted. Its energy hasn't been tested against measurement.", "The remaining notes are on the crystal's structure and ground state.", "A real form can lie above another if it is made at high pressure or temperature. DFT can also misrank two forms, as r²SCAN puts rutile above anatase, and hcp Co above bcc."], "caution": "The crystal's structure or ground state is in some doubt; see the notes after the results.", "values": {"unscreened_plasma_energy_of_free_electrons_eV": 1.98, "least_unscreened_plasma_energy_over_polarisations_eV": 1.87, "polarisation_of_plasmon_and_onset": "none, as they are those of the mean ε", "lowest_plasmon_eV": 18.86, "interband_onset_eV": null, "reflectance_percent": {"450 nm": 51, "550 nm": 56, "633 nm": 58, "650 nm": 58}, "permittivity_at_633_nm": {"ε1": 2.5, "ε2": 28}, "interband_ε2": {"0.5 eV": 35, "0.75 eV": 42, "1 eV": 45, "1.25 eV": 42, "1.5 eV": 40, "2 eV": 28, "3 eV": 17, "5 eV": 8.4}, "colour_CIELAB": {"L*": 79, "a*": 1, "b*": 4, "C*": 4}, "sunlight_absorbed_by_an_opaque_piece_percent": 42, "daylight_through_a_10_nm_film_percent": 19, "width_of_hyperbolic_range_eV": 0.0, "absorption_of_a_small_sphere_in_water_um2_per_um3": {"400 to 700 nm": 12, "700 to 1350 nm": 3.2}, "mean_interband_ε2_from_800_to_2500_nm": 42}, "structure": {"cell": {"a": 5.465, "c": 3.941}, "sites": [["Pt", "2a", 0, 0, 0], ["Pt", "4h", 0.181, 0.681, 0.5], ["Si", "2d", 0, 0.5, 0]], "relaxed_in": "r²SCAN", "starting_structure": "a calculated one from the Alexandria database"}, "ground_state": {"method": "r²SCAN", "program": "dft", "energy_above_hull_meV_per_atom": 134, "magnetic_order": "none"}, "notes_on_the_results": {"notes": ["The free electrons' plasma energy is 1.98 eV (2.0 across c and 1.9 along c). The mean ε₁ first rises through zero at 0.24 eV, but with an ε₂ of 67 that is too damped to count as a plasmon. The lowest zero that is sharp, or has little loss, is the plasmon at 18.86 eV.", "Up to 8 eV, the mean ε₂ of the transitions between bands has a local peak of 45 at 1.0 eV. It is already over 1 at 0.3 eV, the lowest energy that is looked at, so no onset is given. A clear window, in which it stays under 1 just above the plasmon, is looked for only where the plasmon lies under 5 eV.", "At 633 nm, depending on the polarisation, it reflects 56% across c and 60% along c, a contrast of 3 points by the unrounded values.", "The absorption of a small sphere of it in water has no strong, clear peak between 0.5 and 5 eV, but rises to 50 μm² per μm³ by 5 eV. The sphere's plasmon needs ε₁ near −3.5 and a small ε₂.", "From 4.42 eV to 5.03 eV, ε₁ is negative for one polarisation and positive for another, and that is the widest of several such stretches. But to count as hyperbolic it has to be larger in size than ε₂ in both, and no such range is 0.05 eV wide. Within that stretch it comes nearest at 4.75 eV, where ε is 1.7 + 8.0i across c and −1.6 + 7.7i along c.", "The remaining notes are on the crystal's structure and ground state.", "Another structure of this formula, one from the Materials Project in space group Pnma, lies 63 meV per atom below the crystal."]}, "run_times": {"this_property": ["r²SCAN single point with independent-particle optics (8 atoms, 504 k-points, 252-point k-mesh for the optics, 127 bands, k·p interpolation between the k-points): 47 s on 4 vCPUs (AMD EPYC)."]}}